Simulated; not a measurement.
{"formula": "Fe2CrGa", "space_group": "F-43m", "property": "orbital make-up of the electronic states", "method": {"name": "r²SCAN, with Löwdin's projections of the states", "program": "our DFT code", "known_error": "In our tests on 61 crystals, our DFT code and VASP agreed within 0.05 eV on a centre and 1 point on a share nine times in ten, but another choice of orbitals often changes a share by 10 to 60% of itself, and typically moves a centre by 0.1 eV, or by 0.3 for an early metal's d and 0.7 for a metal's p."}, "notes": ["Our DFT code projects the states on free atoms' orbitals, made orthogonal by Löwdin's method, and our own script averages over energy, so counts and shares are approximate.", "A shell's centre is the mean energy of the middle 80% of its filled states, over all its element's atoms, and its marks are the means around their 10% and 90% points. Its count includes its share of the bonds, so a formally empty shell has one too.", "Energies are from the Fermi level, and states are counted down to −12 eV, or −17 for Cr 3d, Ga 4s and Ga 4p. A shell may have gaps between its marks, so its centre is a mean and needn't be a level. Weight in a distant band can pull a mark far out, and the centre too.", "Densities of states are of both spins, and are converged to about 5%, except beside narrow peaks and in dips. Those at the Fermi level are averaged over about 0.1 eV, so beside a steep edge they take in its tail.", "The rest of the states lies in shells that aren't named, such as most elements' outer s, or in no orbital, as between the atoms. Most metals' empty p shells aren't projected on, so their neighbours' counts and shares take in part of that weight.", "The remaining notes are on the crystal's structure and ground state.", "r²SCAN puts the magnetic metals Cr, Fe and Co too low in energy beside many of their compounds, so one that has been made can seem unstable, most of all where that element is among its competing phases.", "r²SCAN can give a metal moments that are too large, or that the real one lacks, and can choose the wrong order."], "values": {"filled_shells": {"Fe 3d": {"electrons_per_atom": 6.7, "centre_eV": -2.56, "lower_mark_eV": -4.4, "upper_mark_eV": -0.6}, "Cr 3d": {"electrons_per_atom": 5.1, "centre_eV": -2.41, "lower_mark_eV": -4.5, "upper_mark_eV": -0.5}, "Ga 4s": {"electrons_per_atom": 1.2, "centre_eV": -7.37, "lower_mark_eV": -9.2, "upper_mark_eV": -2.6}, "Ga 4p": {"electrons_per_atom": 2.8, "centre_eV": -3.46, "lower_mark_eV": -6.0, "upper_mark_eV": -0.9}}, "states_at_the_fermi_level_per_eV_per_atom": 0.8, "mean_states_per_eV_per_atom_in_ranges_from_the_fermi_level": {"−1.5 to 0 eV": 0.9, "−0.3 to 0 eV": 0.88, "0 to 0.3 eV": 0.51, "0 to 1.5 eV": 0.68}, "shares_at_the_fermi_level_percent": {"Fe 3d": 55, "Cr 3d": 31, "Ga 4p": 6, "Ga 4s": 1, "the rest": 7}, "states_at_the_fermi_level_per_eV_per_atom_of_its_element": {"Fe 3d": 0.88, "Cr 3d": 0.99, "Ga 4s": 0.02, "Ga 4p": 0.2}}, "structure": {"cell": {"a": 5.875}, "sites": [["Fe", "4a", 0, 0, 0], ["Fe", "4c", 0.25, 0.25, 0.25], ["Cr", "4b", 0.5, 0.5, 0.5], ["Ga", "4d", 0.75, 0.75, 0.75]], "relaxed_in": "r²SCAN", "starting_structure": "a calculated one from the Open Quantum Materials Database"}, "ground_state": {"method": "r²SCAN", "program": "our DFT code", "energy_above_hull_meV_per_atom": 111, "magnetic_order": "ferrimagnetic"}, "notes_on_the_results": {"notes": ["Within 1.5 eV of the Fermi level the density of states, per eV and atom and averaged over about 0.1 eV, is highest (1.55) at −1.45 eV. Within 1.5 eV of the Fermi level it is lowest (0.30) at +0.35 eV."]}, "run_times": {"this_property": ["Our DFT code, r²SCAN single point with density of states (4 atoms, 11×11×11 k-mesh, 19×19×19 k-mesh for the density of states, spin-polarised): 2.3 min on 4 vCPUs (Intel Xeon)."]}}